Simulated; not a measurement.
{"formula": "ZnMnSnO4", "space_group": "P4_122", "property": "electric field gradients and quadrupole couplings", "method": {"name": "r²SCAN+U (U = 1.7 eV on Mn)", "program": "dft", "known_error": "In our tests on 74 crystals, none a known magnet or with a U, 83 quadrupole couplings lay typically 10% from the measured ones, but small ones can be far off, and in four salts with nearly degenerate d orbitals Fe's Mössbauer splittings were mostly 1.6 to 3 times too large."}, "notes": ["The gradients are for atoms at rest. Vzz is the tensor's principal value of largest size. A coupling is the size of eQVzz/h, for the isotope's tabulated quadrupole moment Q (Stone, IAEA, INDC(NDS)-0833, 2021). A site's number counts its element's sites in the structure's order.", "Spin–orbit coupling is left out, which can move the gradients at and beside Sn. In our tests it moved some heavy elements' by next to nothing, and Bi's in Bi₂Se₃ by over half.", "The gradients are those of the magnetic state, whose order, uneven filling of the orbitals or slight distortion can give a site a gradient or an asymmetry that the structure's symmetry forbids. Where it makes a site's atoms differ, the largest is given. An NQR line leaves out the hyperfine field of that order, which would split it.", "The remaining notes are on the crystal's structure and ground state.", "In our tests on oxides of divalent Mn or Ni, the gap in r²SCAN with a U was mostly too narrow, by up to 1.8 eV.", "r²SCAN+U can choose the wrong magnetic order, or give one to a crystal that really has none."], "caution": "Some of these results are doubtful; see the notes after them.", "values": {"sites": {"Zn": {"Vzz_1e21_V_per_m2": 1.92, "asymmetry": 0.84, "isotope": "67Zn", "quadrupole_coupling_size_MHz": 5.65, "highest_NQR_line_MHz": 1.53}, "Mn": {"Vzz_1e21_V_per_m2": 1.73, "asymmetry": 0.83, "Vzz_axis": "at 88° to its shortest bond (to O)", "isotope": "55Mn", "quadrupole_coupling_size_MHz": 13.8, "highest_NQR_line_MHz": 3.75}, "Sn": {"Vzz_1e21_V_per_m2": -4.45, "asymmetry": 0.68}, "O1": {"Vzz_1e21_V_per_m2": 3.72, "asymmetry": 0.45, "isotope": "17O", "quadrupole_coupling_size_MHz": 2.3, "highest_NQR_line_MHz": 0.666}, "O2": {"Vzz_1e21_V_per_m2": -3.86, "asymmetry": 0.6, "isotope": "17O", "quadrupole_coupling_size_MHz": 2.39, "highest_NQR_line_MHz": 0.675}}}, "structure": {"cell": {"a": 6.229, "c": 8.743}, "sites": [["Zn", "4a", 0, 0.2292, 0], ["Mn", "4c", 0.2506, 0.2506, 0.375], ["Sn", "4b", 0.5, 0.2383, 0], ["O", "8d", 0.0204, 0.2562, 0.7585], ["O", "8d", 0.259, 0.4763, 0.987]], "relaxed_in": "r²SCAN+U (U = 1.7 eV on Mn)", "starting_structure": "a calculated one from the Open Quantum Materials Database"}, "ground_state": {"method": "r²SCAN+U", "program": "dft", "energy_above_hull_meV_per_atom": 0, "magnetic_order": "antiferromagnetic"}, "notes_on_the_results": {"notes": ["By Löwdin's projections, Mn's d orbitals hold 5.23 electrons, and dxy + dx²−y² − (dxz + dyz)/2 − dz² is +0.02, with z along the axis of Vzz. These counts move charge from anions to cations, so they compare only between sites with like neighbours, and to about 0.03 electron. A positive imbalance makes Vzz more positive, but uneven p orbitals, which aren't counted, often outweigh it.", "Where the asymmetry is near 1, Vzz's sign and axis say little."]}, "run_times": {"this_property": ["r²SCAN+U single point with electric field gradients (28 atoms, 108 k-points, spin-polarised): 52 s on 16 vCPUs (AMD EPYC).", "r²SCAN+U single point (28 atoms, 108 k-points, spin-polarised): 59 s on 16 vCPUs (AMD EPYC).", "Together these used 30 vCPU-minutes."]}}